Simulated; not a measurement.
{"formula": "NbO2", "space_group": "I4_1/a", "property": "lattice thermal conductivity", "of": {"temperature_K": 600}, "method": {"name": "the phonons' Boltzmann equation with three-phonon, four-phonon and isotope scattering, and wave-like tunnelling between branches, on forces from r²SCAN", "program": "The DFT code, phono3py 4.13 and FourPhonon 1.3, with our own scripts for the force constants", "known_error": "In our test of r²SCAN near 300 K on 7 crystals with such strongly damped phonons, it was typically a factor of 1.4 from the measured value, and mostly too low."}, "notes": ["The conductivity is a mean over directions, for the perfect lattice as it is at 0 K, whether or not that survives to this temperature.", "The force constants were fitted to the forces in 36 randomly displaced supercells, with Born charges found by perturbation theory with r²SCAN.", "The strongest bonds set the cubic forces' share, which says little of a loosely held atom.", "The carriers' medians are weighted by the heat that each mode carries, and that of the free path needn't be the product of the other two. These medians follow whichever modes still carry the heat, so more scattering can raise them.", "Branches are counted from the lowest at each wavevector.", "The phonons' mesh has 90 wavevectors, and a listed mode's share of the heat is that of all its equivalent wavevectors together. The modes nearest Γ also stand for the longer waves that the mesh misses, so their shares, and those of the lowest frequencies, depend on the mesh.", "Tunnelling between branches is in the conductivity, and is left out of the shares of the heat and of the medians. Tunnelling isn't calculated again for any figure in grains, with one isotope or without four-phonon scattering.", "The grains' walls are taken to scatter every phonon.", "Wavevectors q are in the reciprocal axes of the conventional cell."], "caution": "Some of these results are doubtful; see the notes after them.", "values": {"conductivity_W_per_m_K": 3.5, "conductivity_by_axis_W_per_m_K": {"a": 3.2, "b": 3.2, "c": 4.1}, "isotopically_pure_conductivity_W_per_m_K": 3.5, "conductivity_in_100_nm_grains_W_per_m_K": 3.1, "lattice_thermal_diffusivity_mm2_per_s": 1.1, "isochoric_heat_capacity_MJ_per_m3_K": 3.27, "heat_carriers": {"median_free_path_nm": 11, "median_speed_km_per_s": 3.5, "median_lifetime_ps": 3.2, "percent_of_heat_capacity_that_carries_half_the_heat": 0.68}, "frequency_below_which_heat_is_carried_cm-1": {"50%": 82, "90%": 206}, "percent_of_heat_by_frequency_cm-1": {"0 to 50": 21, "50 to 100": 46, "100 to 150": 14, "150 to 200": 7, "200 to 250": 3, "250 to 300": 3, "300 to 350": 3, "over 350": 2}, "percent_of_heat_by_branch": {"1": 28, "2": 19, "3": 7, "4": 5, "5": 6, "6": 2, "7 to 144": 33}, "modes_that_carry_the_most_heat": [{"branch": 2, "at": "q = (1/3, 0, 0)", "equivalent_wavevectors": 4, "frequency_cm-1": 31, "speed_km_per_s": 3.6, "lifetime_ps": 22, "percent_of_heat": 6.6}, {"branch": 1, "at": "q = (1/3, 0, 1/5)", "equivalent_wavevectors": 8, "frequency_cm-1": 50, "speed_km_per_s": 3.7, "lifetime_ps": 8.7, "percent_of_heat": 5.8}, {"branch": 1, "at": "q = (1/3, 0, 0)", "equivalent_wavevectors": 4, "frequency_cm-1": 23, "speed_km_per_s": 2.8, "lifetime_ps": 30, "percent_of_heat": 5.2}, {"branch": 5, "at": "q = (0, 0, 1/5)", "equivalent_wavevectors": 2, "frequency_cm-1": 89, "speed_km_per_s": 7.6, "lifetime_ps": 4.4, "percent_of_heat": 4.3}, {"branch": 3, "at": "q = (1/3, 0, 0)", "equivalent_wavevectors": 4, "frequency_cm-1": 66, "speed_km_per_s": 7.6, "lifetime_ps": 3.2, "percent_of_heat": 4.2}, {"branch": 1, "at": "q = (1/3, 1/3, 1/5)", "equivalent_wavevectors": 8, "frequency_cm-1": 61, "speed_km_per_s": 3.6, "lifetime_ps": 6.5, "percent_of_heat": 3.7}, {"branch": 4, "at": "q = (1/3, 1/3, 0)", "equivalent_wavevectors": 4, "frequency_cm-1": 82, "speed_km_per_s": 6.5, "lifetime_ps": 3.6, "percent_of_heat": 3.2}, {"branch": 2, "at": "q = (1/3, 0, 1/5)", "equivalent_wavevectors": 8, "frequency_cm-1": 58, "speed_km_per_s": 3.9, "lifetime_ps": 3.9, "percent_of_heat": 3.0}], "heat_capacity_weighted_anharmonic_linewidth_percent_of_frequency": 5.3, "cubic_forces_at_classical_thermal_displacements_percent_of_harmonic": 23, "four_phonon_percent_of_heat_carrying_phonons_scattering": 8, "tunnelling_percent_of_conductivity": 35}, "structure": {"origin_choice": 2, "cell": {"a": 13.728, "c": 5.99}, "sites": [["Nb", "16f", 0.1139, 0.1244, 0.4736], ["Nb", "16f", 0.1251, 0.3845, 0.2206], ["O", "16f", 0.0127, 0.3742, 0.9897], ["O", "16f", 0.0259, 0.3757, 0.5032], ["O", "16f", 0.1251, 0.0129, 0.2572], ["O", "16f", 0.125, 0.0238, 0.7486]], "relaxed_in": "r²SCAN", "starting_structure": "a measured one from the Crystallography Open Database"}, "ground_state": {"method": "r²SCAN", "program": "dft", "energy_above_hull_meV_per_atom": 0, "magnetic_order": "none"}, "notes_on_the_results": {"notes": ["The conductivity would be 6% higher without four-phonon scattering, and unchanged in the relaxation-time approximation.", "Our own correction for the longest sound waves, which phono3py's mesh samples poorly, gives 12% of the conductivity.", "At 600 K its phonons are strongly damped. Heat then also shifts their frequencies, which is left out, and can change the value by a third or more.", "A separate calculation of its harmonic spectrum, by frozen waves, found no imaginary mode at its own wavevectors.", "The remaining notes are on the crystal's structure and ground state.", "At its size, the gap in r²SCAN is typically 20 to 40% too narrow, by our tests, and can be under half the real one."]}, "run_times": {"this_property": ["Drawing of randomly displaced supercells: 3 s on 4 vCPUs (AMD EPYC).", "r²SCAN single point, 40 runs: from 32 s (144 atoms, 4 k-points) to 15 min (240 atoms, 2×2×2 k-mesh) on 16 vCPUs, summing to 2.3 h.", "r²SCAN DFPT permittivity and Born charges with their ground state (48 atoms, 81 k-points, 160-point k-mesh for the field's response in a reduced basis): 9.4 min on 32 vCPUs (AMD EPYC).", "phono3py and FourPhonon, phonon Boltzmann transport with three-phonon scattering and randomly sampled four-phonon processes, after a fit of force constants to given forces (48 atoms, 90 three-phonon q-points): 6.4 min on 16 vCPUs (AMD EPYC).", "Together these used 44 vCPU-hours."]}}